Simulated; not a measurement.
{"formula": "PtAg2Au", "space_group": "R-3m", "property": "relaxed structure and formation energy", "method": {"name": "r²SCAN", "program": "dft", "known_error": "On alloys and other crystals with few anions or none in our tests, it missed measured formation enthalpies by 0.05 eV per atom and volumes by 1.5% on average. Its competing phases and elements may have used any of our builds. Put on one zero, their energies agreed within 0.13 meV per atom in nine of ten, but about one magnetic run in fifty ended in another state."}, "notes": ["A learned potential took the relaxation's first steps, and DFT finished it. No distortion of lower symmetry was looked for, except any that an order of spins or orbitals brings, so the crystal may be unstable against one.", "The values with spin–orbit coupling rest on a further run, with no atom moved. All the others leave it out.", "The hull is built from a list of measured and predicted phases of these elements, in the same method. Most of those were relaxed by a learned potential and then loosely by DFT, which in a few left the potential's cell as it was.", "In our tests the cohesive energies of 22 transition metals missed by 0.4 eV per atom on average, and a compound carries its elements' errors in proportion.", "The states at the Fermi level are averaged over about 0.1 eV.", "The formation energy is relative to fcc Pt, fcc Ag and fcc Au.", "Our list of phases has no other structure of this formula, so none was compared."], "values": {"formation_energy_eV_per_atom": -0.066, "energy_above_hull_meV_per_atom": 14, "cohesive_energy_eV_per_atom": 3.78, "band_gap_eV": 0.0, "states_at_fermi_level_per_eV_per_atom": 0.33, "unenhanced_sommerfeld_coefficient_mJ_per_K2_per_mol_of_atoms": 0.78, "density_g_per_cm3": 15.17, "volume_Å3_per_atom": 16.64, "magnetic_order": "none", "formation_energy_with_spin_orbit_eV_per_atom": -0.059, "band_gap_with_spin_orbit_eV": 0.0, "states_at_fermi_level_with_spin_orbit_per_eV_per_atom": 0.34, "dimensions_of_bonding": 3, "is_polar": false, "nearest_neighbours_Å": {"Ag–Ag": 2.84, "Au–Au": 2.84, "Pt–Pt": 2.84}, "neighbours": {"Pt": "6 Pt at 2.84 Å and 6 Ag at 2.85 Å [cuboctahedron]", "Ag": "6 Ag at 2.84 Å, 3 Pt at 2.85 Å and 3 Au at 2.93 Å [cuboctahedron]", "Au": "6 Au at 2.84 Å and 6 Ag at 2.93 Å [cuboctahedron]"}, "lowest_mixture_of_other_formulas": [{"formula": "AgAu", "space_group": "P4/mmm", "share_of_atoms": 0.5, "formation_energy_eV_per_atom": -0.079, "structure_is_by_analogy": true}, {"formula": "PtAg", "space_group": "R-3m", "share_of_atoms": 0.5, "formation_energy_eV_per_atom": -0.082, "structure_is_from": "the Materials Project"}], "energy_above_that_mixture_meV_per_atom": 14}, "structure": {"cell": {"a": 2.841, "c": 28.566}, "sites": [["Pt", "3a", 0, 0, 0], ["Ag", "6c", 0, 0, 0.2516], ["Au", "3b", 0, 0, 0.5]], "relaxed_in": "r²SCAN", "before_relaxation": {"source": "a calculated one from the Alexandria database", "space_group": "R-3m", "cell": {"a": 2.869, "c": 28.805}, "sites": [["Pt", "3a", 0, 0, 0], ["Ag", "6c", 0, 0, 0.2518], ["Au", "3b", 0, 0, 0.5]]}}, "notes_on_the_results": {"notes": ["No lower state came from starting with parallel or opposed spins."]}, "run_times": {"relaxation_and_ground_state": ["The learned potential PET-MAD, first guess at the structure, which DFT may not use (4 atoms): 10 s on 4 vCPUs (AMD EPYC).", "r²SCAN single point, 9 runs: from 6 s (4 atoms, 432 k-points, light settings) to 26 s (8 atoms, 216 k-points, spin-polarised, light settings) on 4 vCPUs (AMD EPYC), summing to 99 s.", "r²SCAN single point (8 atoms, 392 k-points, spin-polarised, light settings): 12 s on 16 vCPUs (AMD EPYC).", "r²SCAN relaxation (4 atoms, 675 k-points, 5 steps): 17 s on 4 vCPUs (AMD EPYC).", "r²SCAN relaxation (4 atoms, 3,456 k-points, 6 steps): 16 s on 16 vCPUs (AMD EPYC).", "r²SCAN single point with band energies (4 atoms, 784 k-points, bands at 338 k-points): 18 s on 4 vCPUs (AMD EPYC).", "r²SCAN single point with density of states (4 atoms, 2,000 k-points): 16 s on 4 vCPUs (AMD EPYC).", "r²SCAN+SOC single point with density of states (4 atoms, 2,000 k-points): 15 s on 16 vCPUs (AMD EPYC).", "Together these used 22 vCPU-minutes."]}}